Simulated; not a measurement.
{"formula": "SiO2", "space_group": "P2_1/c", "property": "dielectric response", "method": {"name": "r²SCAN perturbation theory, at 0 K", "program": "dft", "known_error": "In our tests against measurements, in r²SCAN, electronic permittivities of main-group and closed-shell compounds were typically 4% too high (65 crystals), and static ones under 20 were 4% off (85, mostly measured at room temperature)."}, "notes": ["The indices and the reflectance, at normal incidence, hold well below the gap and above the vibrations, and the polarisability is by Clausius and Mossotti's relation. A single permittivity is a mean over directions, and the single index and the reflectance follow from the mean electronic permittivity. The principal indices are listed lowest first, and the birefringence is their spread.", "Tensors have x along a and y in the plane of a and b, and a Born tensor is that of the atom at its site's listed position, with a row for each direction of the field. An element's sites are numbered in the structure's order.", "The listed frequencies are harmonic, at Γ and transverse, with each degenerate set given once. Stability away from Γ wasn't calculated.", "The remaining notes are on the crystal's structure and ground state.", "The gap in r²SCAN is typically 20 to 30% too narrow, by our tests."], "caution": "The crystal's structure or ground state is in some doubt; see the notes after the results.", "structure": {"cell": {"a": 8.524, "b": 4.939, "c": 9.796, "beta": 124.09}, "sites": [["Si", "4e", 0.1241, 0.107, 0.2876], ["Si", "4e", 0.374, 0.2414, 0.6628], ["O", "4e", 0.057, 0.7041, 0.768], ["O", "4e", 0.1988, 0.1602, 0.1708], ["O", "4e", 0.2959, 0.164, 0.4754], ["O", "4e", 0.4723, 0.5197, 0.2796]], "relaxed_in": "r²SCAN", "starting_structure": "a calculated one from the Materials Project"}, "values": {"static_permittivity": 3.96, "electronic_permittivity": 2.21, "ionic_permittivity": 1.75, "refractive_index": 1.49, "principal_refractive_indices": [1.485, 1.487, 1.488], "birefringence": 0.004, "reflectance_below_the_gap": 0.038, "electronic_polarisability_Å3_per_formula_unit": 2.93, "static_permittivity_tensor": [[3.86, 0, 0.04], [0, 4.05, 0], [0.04, 0, 3.96]], "electronic_permittivity_tensor": [[2.21, 0, 0], [0, 2.22, 0], [0, 0, 2.21]], "born_charges_e": [{"site": "Si1", "mean": 3.34, "tensor": [[3.39, 0.3, -0.23], [-0.12, 3.35, -0.01], [0.21, 0.22, 3.28]]}, {"site": "Si2", "mean": 3.35, "tensor": [[3.25, -0.26, 0.28], [0.12, 3.38, -0.07], [-0.17, 0.27, 3.41]]}, {"site": "O1", "mean": -1.66, "tensor": [[-1.59, 0.71, -0.18], [0.73, -2.27, 0.27], [-0.3, 0.32, -1.12]]}, {"site": "O2", "mean": -1.67, "tensor": [[-2.56, -0.43, 0.53], [-0.26, -1.12, 0.09], [0.53, 0.14, -1.32]]}, {"site": "O3", "mean": -1.69, "tensor": [[-1.1, 0.02, -0.03], [0.04, -1.09, -0.25], [-0.03, -0.4, -2.87]]}, {"site": "O4", "mean": -1.68, "tensor": [[-1.38, -0.58, -0.36], [-0.57, -2.26, -0.67], [-0.24, -0.6, -1.39]]}], "infrared_active_frequencies_cm-1": [51, 112, 156, 188, 252, 282, 287, 305, 317, 323, 377, 392, 401, 432, 440, 466, 481, 495, 507, 610, 783, 789, 791, 792, 797, 1077, 1086, 1087, 1096, 1142, 1191, 1197, 1215], "permittivity_that_each_adds": [0.0, 0.0, 0.01, 0.02, 0.01, 0.04, 0.0, 0.0, 0.02, 0.04, 0.06, 0.0, 0.0, 0.0, 0.25, 0.27, 0.23, 0.0, 0.11, 0.02, 0.01, 0.0, 0.04, 0.0, 0.01, 0.09, 0.11, 0.19, 0.18, 0.01, 0.0, 0.0, 0.0], "other_optical_frequencies_cm-1": [38, 47, 55, 56, 87, 166, 194, 237, 275, 298, 298, 301, 354, 370, 395, 402, 411, 420, 426, 465, 476, 618, 721, 741, 777, 786, 791, 815, 1077, 1083, 1086, 1095, 1096, 1186, 1197, 1212], "highest_polar_longitudinal_frequency_cm-1": 1255}, "measured": ["Measured on SiO2 (amorphous): electronic permittivity 2.13.", "Measured on SiO2 (amorphous): electronic permittivity 2.15 (high-frequency dielectric constant).", "Measured on SiO2 (rutile (stishovite), P42/mnm): highest zone-centre phonon 967 cm⁻¹ (Raman scattering).", "Measured on SiO2 (P42/mnm): highest zone-centre phonon 966.2 cm⁻¹ (Raman).", "Measured on SiO2 (quartz): refractive index 1.544 (at 589 nm, single tabulated index).", "Measured on SiO2 (quartz, P3121): refractive index 1.553 (at 589.3 nm, 293 K).", "Measured on SiO2 (quartz, P3121): size of the birefringence 0.009 (amethyst quartz).", "Measured on SiO2 (quartz (amethyst), P3121): size of the birefringence 0.009 (single crystal).", "Measured on SiO2 (quartz, P3121): size of the birefringence 0.0091 (single crystal, at 589 nm, positive uniaxial).", "Measured on SiO2 (amorphous, quartz glass): static permittivity 3.8.", "Measured on SiO2 (amorphous, vitreous silica): static permittivity 3.8 (293 K).", "Measured on SiO2 (amorphous): static permittivity 3.9 (298 K)."], "ground_state": {"method": "r²SCAN", "program": "dft", "energy_above_hull_meV_per_atom": 8, "magnetic_order": "none"}, "notes_on_the_results": {"notes": ["Of the 1.75 that the ions add to the mean permittivity, 0.27 comes from the vibration at 466 cm⁻¹ (kinetic energy 68% O and 32% Si), 0.25 from that at 440 cm⁻¹ (57% O and 43% Si) and 0.23 from that at 481 cm⁻¹ (70% O and 30% Si). The polar vibrations' mean frequency, weighted by what each adds and taken over inverse squares, is 543 cm⁻¹. That leaves out those under 317 cm⁻¹, which together add only 0.08.", "The lowest optical vibration's kinetic energy is 87% O and 13% Si, and the highest one's 77% O and 23% Si.", "The structure's symmetry forbids piezoelectricity.", "The remaining notes are on the crystal's structure and ground state.", "The crystal lies 8 meV per atom above another structure of this formula, a measured one (COD 9005017) in space group P3_221."]}, "run_times": {"this_property": ["r²SCAN DFPT Γ-point phonons, permittivity and Born charges with their ground state (24 atoms, 32 k-points, further k-points of its own for the field's response): 43 s on 16 vCPUs (AMD EPYC)."]}}